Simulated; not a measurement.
{"formula": "Ti5Sn2P2", "space_group": "Cmce", "property": "orbital make-up of the electronic states", "method": {"name": "r²SCAN, with Löwdin's projections of the states", "program": "our DFT code", "known_error": "In our tests on 61 crystals, our DFT code and VASP agreed within 0.05 eV on a centre and 1 point on a share nine times in ten, but another choice of orbitals often changes a share by 10 to 60% of itself, and typically moves a centre by 0.1 eV, or by 0.3 for an early metal's d and 0.7 for a metal's p."}, "notes": ["Our DFT code projects the states on free atoms' orbitals, made orthogonal by Löwdin's method, and our own script averages over energy, so counts and shares are approximate.", "A shell's centre is the mean energy of the middle 80% of its filled states, over all its element's atoms, and its marks are the means around their 10% and 90% points. Its count includes its share of the bonds, so a formally empty shell has one too.", "Energies are from the Fermi level, and states are counted down to −17 eV. A shell may have gaps between its marks, so its centre is a mean and needn't be a level. Weight in a distant band can pull a mark far out, and the centre too.", "Densities of states are of both spins, and are converged to about 5%, except beside narrow peaks and in dips. Those at the Fermi level are averaged over about 0.1 eV, so beside a steep edge they take in its tail.", "The rest of the states lies in shells that aren't named, such as most elements' outer s, or in no orbital, as between the atoms. Most metals' empty p shells aren't projected on, so their neighbours' counts and shares take in part of that weight.", "These states are calculated without spin–orbit coupling, which would split Sn 5p.", "The remaining notes are on the crystal's structure and ground state.", "r²SCAN puts grey tin, the reference for Sn, about 0.1 eV per atom too far below white tin, the metal (against the real difference in Mehl et al., arXiv:2010.07168). So a metal's formation energy can be about 0.1 eV too high for each Sn atom, as our fit to measured intermetallics also finds, with a wide scatter. That changes its energy above the hull only where elemental Sn is a competing phase."], "values": {"filled_shells": {"Ti 3d": {"electrons_per_atom": 3.1, "centre_eV": -1.86, "lower_mark_eV": -5.6, "upper_mark_eV": -0.3}, "Sn 5s": {"electrons_per_atom": 1.4, "centre_eV": -7.81, "lower_mark_eV": -9.2, "upper_mark_eV": -4.6}, "Sn 5p": {"electrons_per_atom": 3.0, "centre_eV": -2.73, "lower_mark_eV": -5.7, "upper_mark_eV": -1.0}, "P 3p": {"electrons_per_atom": 3.7, "centre_eV": -4.58, "lower_mark_eV": -6.5, "upper_mark_eV": -2.5}}, "states_at_the_fermi_level_per_eV_per_atom": 0.37, "mean_states_per_eV_per_atom_in_ranges_from_the_fermi_level": {"−1.5 to 0 eV": 0.74, "−0.3 to 0 eV": 0.58, "0 to 0.3 eV": 0.44, "0 to 1.5 eV": 0.84}, "shares_at_the_fermi_level_percent": {"Ti 3d": 81, "Sn 5p": 8, "P 3p": 2, "Sn 5s": 1, "the rest": 8}, "states_at_the_fermi_level_per_eV_per_atom_of_its_element": {"Ti 3d": 0.54, "Sn 5s": 0.015, "Sn 5p": 0.14, "P 3p": 0.034}}, "structure": {"cell": {"a": 13.455, "b": 6.829, "c": 6.703}, "sites": [["Ti", "4a", 0, 0, 0], ["Ti", "16g", 0.1116, 0.159, 0.3355], ["Sn", "8d", 0.2152, 0, 0], ["P", "8f", 0, 0.1346, 0.6335]], "relaxed_in": "r²SCAN", "starting_structure": "a calculated one from the Alexandria database"}, "ground_state": {"method": "r²SCAN", "program": "our DFT code", "energy_above_hull_meV_per_atom": 55, "magnetic_order": "none"}, "notes_on_the_results": {"notes": ["Within 1.5 eV of the Fermi level the density of states, per eV and atom and averaged over about 0.1 eV, is highest (1.25) at the upper end of that range. Within 1.5 eV of the Fermi level it is lowest (0.34) at +0.05 eV."]}, "run_times": {"this_property": ["Our DFT code, r²SCAN single point with density of states (18 atoms, 6×6×6 k-mesh, 1,210-point k-mesh for the density of states): 2.3 min on 16 vCPUs (Intel Xeon)."]}}